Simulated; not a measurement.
{"formula": "CuBr", "space_group": "P4/nmm", "property": "large polarons", "method": {"name": "r²SCAN+rVV10, by Fröhlich's model and Feynman's solution of it, from the band masses, the Born charges and the vibrations at Γ, with the response to a field in r²SCAN", "program": "dft", "known_error": "In our tests on six simple semiconductors and halides, the electrons' coupling lay within 20% of the value that follows from measurements in five (listed by Devreese, arXiv:cond-mat/0004497) and was half of it in CuCl (whose measured phonon we took from memory), and holes, edges of d or f bands and compounds of Pb, Bi or Po weren't tested."}, "notes": ["Spin–orbit coupling is left out. Where an edge is made of the levels of Br, other than s levels, it can change that carrier's mass severalfold, and the other values change with the mass.", "Masses are in electron masses, at the polar phonons' energy from each band edge, and α is the Fröhlich coupling. The model leaves out short-range forces, which can trap a carrier whatever its α.", "The remaining notes are on the crystal's structure and ground state.", "Another structure of this formula, one from Alexandria in space group I4/m, lies 29 meV per atom below the crystal.", "r²SCAN binds monovalent Cu in halides too weakly against divalent Cu and the metal, by 0.3 to 0.5 eV for each Cu atom in our tests against measurement. So it makes the real CuCl, CuBr and CuI unstable, and halides with less Cu too stable.", "r²SCAN+rVV10 puts Cu's and Ag's filled d levels too high, so such a compound's gap is typically 1 to 2 eV too narrow, and can close."], "caution": "Some of these results are doubtful; see the notes after them.", "values": {"electron_frohlich_coupling": 1.6, "electron_polaron_binding_meV": 23, "electron_polaron_mass_m_e": 0.35, "hole_frohlich_coupling": 3.6, "hole_polaron_binding_meV": 53, "hole_polaron_mass_m_e": 3.4, "mean_longitudinal_polar_phonon_meV": 14}, "structure": {"origin_choice": 2, "cell": {"a": 3.821, "c": 5.845}, "sites": [["Cu", "2a", 0.75, 0.25, 0], ["Br", "2c", 0.25, 0.25, 0.2744]], "relaxed_in": "r²SCAN+rVV10", "starting_structure": "a calculated one from the Materials Project"}, "ground_state": {"method": "r²SCAN+rVV10", "program": "dft", "energy_above_hull_meV_per_atom": 50, "magnetic_order": "none"}, "notes_on_the_results": {"notes": ["ε∞ is 4.70 and ε₀ is 9.37, and 1/ε∞ − 1/ε₀, as a mean over directions, is 0.101. The longitudinal polar modes that screen most lie between 11 and 22 meV.", "Electrons, at Γ: the conductivity mass is 0.26, and α uses ⟨√m⟩² = 0.26. Summed over the polar modes, α is 1.60, and with a mean phonon of 14 meV the length √(ħ/2mω) is 32.4 Å. The polaron is bound by 22.8 meV, and its mass is 0.35.", "Holes, at Γ: the conductivity mass is 1.3, and α uses ⟨√m⟩² = 1.3, over 2 bands. Summed over the polar modes, α is 3.60, and with a mean phonon of 14 meV the length √(ħ/2mω) is 14.3 Å. The polaron is bound by 53.2 meV, and its mass is 3.4. The bands' mixing, which is left out, would make the polaron heavier. By direction and band, the masses run from about 0.40 to 4.7 or more, so one mass stands for them only roughly.", "With so narrow a calculated gap, ε∞ and a light band's mass can be far off, and the polarons' values with them."]}, "run_times": {"this_property": ["r²SCAN+rVV10 finite-difference Γ-point phonons with their ground state (4 atoms, 256 k-points): 24 s on 16 vCPUs (Intel Xeon).", "r²SCAN DFPT permittivity and Born charges with their ground state (4 atoms, 256 k-points, further k-points of its own for the field's response): 35 s on 4 vCPUs (Intel Xeon).", "r²SCAN+rVV10 single point with band energies, 3 runs (4 atoms, 100 k-points): from 5 s (bands at 7 k-points) to 7 s (bands at 49 k-points) on 4 vCPUs (Intel Xeon), summing to 18 s.", "Together these used 9.9 vCPU-minutes."]}}